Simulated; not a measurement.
{"formula": "BaSr4S5", "space_group": "Immm", "property": "band gap", "method": {"name": "HSE06, without phonons or spin–orbit coupling, but for the values that name the coupling", "program": "dft", "known_error": "In our tests on 150 semiconductors to which it gave 1 to 4 eV, HSE06 missed the measured gap by 0.3 eV on average, and was up to about 1 eV too narrow in ionic ones."}, "notes": ["Coordinates of k are in the reciprocal axes of the conventional cell."], "values": {"band_gap_eV": 3.33, "gap_type": "indirect", "valence_top_at": "Γ", "conduction_bottom_at": "zone-boundary point k = (0.5, 0, 0.5)", "least_direct_gap_eV": 3.47, "least_direct_gap_at": "zone-boundary point k = (0, 0, 1)", "band_gap_with_spin_orbit_eV": 3.29}, "structure": {"cell": {"a": 4.301, "b": 6.108, "c": 21.57}, "sites": [["Ba", "2a", 0, 0, 0], ["Sr", "4i", 0, 0, 0.2023], ["Sr", "4i", 0, 0, 0.3983], ["S", "2d", 0.5, 0, 0.5], ["S", "4j", 0.5, 0, 0.106], ["S", "4j", 0.5, 0, 0.3007]], "relaxed_in": "r²SCAN+rVV10", "starting_structure": "a calculated one from the Alexandria database"}, "ground_state": {"method": "r²SCAN+rVV10", "program": "dft", "energy_above_hull_meV_per_atom": 14, "band_gap_eV": 2.73, "magnetic_order": "none"}, "notes_on_the_results": {"notes": ["The gap with spin–orbit coupling is HSE06's, less the 0.04 eV that the coupling takes from the gap in r²SCAN on this structure."]}, "run_times": {"this_property": ["HSE06 single point with band energies (10 atoms, 48 k-points, bands at 3 k-points): 25 s on 16 vCPUs (AMD EPYC).", "r²SCAN single point, 2 runs (10 atoms): 11 s (36 k-points) and 14 s (200 k-points) on 4 vCPUs (AMD EPYC).", "r²SCAN single point with band energies, 2 runs (10 atoms, 36 k-points): 10 s (bands at 13 k-points) and 21 s (bands at 60 k-points) on 4 vCPUs (AMD EPYC).", "r²SCAN+SOC single point with band energies (10 atoms, 36 k-points, with a search for the band edges over many further k-points): 14 s on 16 vCPUs (AMD EPYC).", "Together these used 14 vCPU-minutes.", "Of these, the runs added for a study of the band edges with spin–orbit coupling (methods run: r²SCAN, r²SCAN+SOC) used 7.5 vCPU-minutes.", "A calculation may also rest on runs that weren't added for it."]}}